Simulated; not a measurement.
{"formula": "Zn2TeSe", "space_group": "R3m", "property": "point defect", "of": {"defect": "Te vacancy"}, "method": {"name": "HSE06 supercell at one k-point, with the atoms held where r²SCAN+rVV10 left them after a search in PBEsol, and corrected for its size", "program": "VASP 6.6.1, with our DFT code for the band gap and the permittivities, and pydefect 0.10.1 for the correction", "known_error": "Seven anion vacancies' levels were 0.5 eV from measured ones on average."}, "notes": ["Charges from +2 to −4 were calculated, in a supercell of 48 atoms whose images lie 11.0 Å apart. There, at one mean-value k-point, away from Γ, VASP relaxed 20 defect structures with PBEsol, and then, with r²SCAN+rVV10, the best at each charge that the defect held. A relaxation stops, often at its first step in the second functional, once it is predicted to gain under 4 meV more in the first or 8 meV in the second, and that gain is counted. One that runs out of steps may have up to 50 meV left. The size correction (after Kumagai and Oba) uses a static permittivity of 10.0 to 10.2 by axis.", "The remaining notes are on the crystal's structure and ground state.", "Without spin–orbit coupling, a narrow gap in r²SCAN+rVV10 of a compound of Sb, Te, Hg or Tl can be too wide as well as too narrow.", "With spin–orbit coupling a gap in r²SCAN+rVV10 is usually too narrow, so it needn't be nearer the real one than the gap without."], "caution": "The crystal's structure or ground state is in some doubt; see the notes after the results.", "structure": {"cell": {"a": 4.151, "c": 20.311}, "sites": [["Zn", "3a", 0, 0, 0], ["Zn", "3a", 0, 0, 0.4894], ["Te", "3a", 0, 0, 0.6189], ["Se", "3a", 0, 0, 0.1201]], "relaxed_in": "r²SCAN+rVV10", "starting_structure": "a calculated one from the Materials Project"}, "values": {"host_band_gap_eV": 1.55, "stable_charges": [2, 0], "transition_levels": [{"charges": "+2/0", "above_valence_band_eV": 0.67, "below_conduction_band_eV": 0.88}]}, "ground_state": {"method": "r²SCAN+rVV10", "program": "our DFT code", "energy_above_hull_meV_per_atom": 31, "magnetic_order": "none"}, "notes_on_the_results": {"notes": ["VASP then ran HSE06 on six of the defect's structures and on the perfect cell, with the atoms held. Those are the states that were stable in r²SCAN or might become so, and the hybrid hasn't tested any other charge. The valence-band top is the perfect cell's highest level, moved by r²SCAN's step from its k-point to the true top, and the gap of 1.5 eV is HSE06's by our DFT code. These values leave out spin–orbit coupling, which narrows the ground state's gap by 0.26 eV.", "As the Fermi level rises through the gap, the defect's charge goes from +2 to 0. (+2/0) lies 0.67 eV above the valence-band top and 0.88 eV below the conduction-band bottom. It takes more than one electron at once (negative U), and there the charge +1 lies 0.76 eV higher. No negative state was found to be stable in the gap (though the crossing (0/−2) lies only 0.12 eV inside the conduction band).", "Counting from the valence-band top, the study from r²SCAN+rVV10's energies, in the same gap, has (+2/0) at 0.54 eV; (0/−2) at 1.49 eV.", "At a charge of +2, its 4 nearest Zn (at first 2.59 to 2.63 Å away) move about 0.5 Å outwards. At a charge of 0, its 4 nearest Zn (at first 2.59 to 2.63 Å away) move by up to 0.6 Å outwards and 0.7 Å inwards.", "The remaining notes are on the crystal's structure and ground state.", "Another structure of this formula, one from Alexandria in space group I-42d, lies 17 meV per atom below the crystal."]}, "run_times": {"this_property": ["Our DFT code, r²SCAN single point, 2 runs (4 atoms): 4 s (108 k-points) and 7 s (392 k-points) on 4 vCPUs.", "Our DFT code, r²SCAN single point with band energies, 3 runs (4 atoms): from 5 s (108 k-points, bands at 68 k-points) to 9 s (108 k-points, bands at 3 k-points) on 4 vCPUs, summing to 19 s.", "Our DFT code, HSE06 single point (4 atoms, 196 k-points): 26 s on 16 vCPUs (Intel Xeon).", "Our DFT code, r²SCAN DFPT Γ-point phonons, permittivity and Born charges with their ground state (4 atoms, 256 k-points, 864-point k-mesh for the density and further k-points of its own for the field's response): 2.5 min on 4 vCPUs (Intel Xeon Platinum 8488C).", "pydefect, finite-size charge corrections, 30 runs: 2 to 3 s each on 4 vCPUs, summing to 69 s.", "Its runs, timed or not, include those on the perfect crystal, and the semilocal search for the defect's structures."]}}